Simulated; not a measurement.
{"formula": "NaBaP3O9", "space_group": "P2_12_12_1", "property": "relaxed structure and ground state", "method": {"name": "PBE+D3", "program": "dft", "in_general": "The crystal is relaxed with density functional theory in a plane-wave PAW code, using PBE+D3, with spin. That is PBE, a GGA functional, with the D3(BJ) correction for dispersion forces. DFT starts from a learned potential's guess (PET-MAD or PET-OMat) where that lies near the starting structure, and from the starting structure too where the guess goes far. A few collinear magnetic orders are tried wherever a moment survives, and the relaxation keeps the starting symmetry unless such an order lowers it. All this is at 0 K, for perfectly ordered crystals, without zero-point energy, spin–orbit coupling or a Hubbard U."}, "values": {"volume_Å3_per_atom": 14.11, "density_g_per_cm3": 3.34, "formation_energy_eV_per_atom": -2.463, "band_gap_eV": 5.53, "least_direct_gap_eV": 5.53, "magnetic_order": "none"}, "structure": {"cell": {"a": 5.776, "b": 11.108, "c": 12.32}, "sites": [["Na", "4a", 0.1043, 0.0233, 0.3641], ["Ba", "4a", 0.0984, 0.392, 0.4169], ["P", "4a", 0.0929, 0.2989, 0.6861], ["P", "4a", 0.1033, 0.6517, 0.6417], ["P", "4a", 0.1145, 0.9131, 0.6281], ["O", "4a", 0.0078, 0.0602, 0.9302], ["O", "4a", 0.0209, 1.0017, 0.5473], ["O", "4a", 0.0888, 0.1794, 0.7614], ["O", "4a", 0.085, 0.4039, 0.7773], ["O", "4a", 0.104, 0.7794, 0.5763], ["O", "4a", 0.1206, 0.8028, 0.8847], ["O", "4a", 0.1559, 0.0621, 0.18], ["O", "4a", 0.1664, 0.3718, 0.1936], ["O", "4a", 0.1795, 0.6941, 0.1276]], "relaxed_in": "PBE+D3", "starting_structure": "a measured one from the Crystallography Open Database", "before_relaxation": {"space_group": "P2_12_12_1", "cell": {"a": 5.785, "b": 11.055, "c": 12.278}, "sites": [["Na", "4a", 0.1016, 0.0236, 0.3643], ["Ba", "4a", 0.0985, 0.392, 0.4193], ["P", "4a", 0.0905, 0.2992, 0.6863], ["P", "4a", 0.1043, 0.6526, 0.6424], ["P", "4a", 0.1152, 0.9134, 0.629], ["O", "4a", 0.0069, 0.0623, 0.9303], ["O", "4a", 0.0216, 0.9992, 0.5478], ["O", "4a", 0.0799, 0.1804, 0.7622], ["O", "4a", 0.085, 0.4043, 0.7769], ["O", "4a", 0.1114, 0.7794, 0.5791], ["O", "4a", 0.1168, 0.8027, 0.8846], ["O", "4a", 0.1548, 0.0595, 0.1807], ["O", "4a", 0.1622, 0.3703, 0.1937], ["O", "4a", 0.18, 0.6929, 0.1306]]}}, "measured": ["Measured at an unlisted temperature: a = 5.785 Å, b = 11.055 Å and c = 12.278 Å (Martin and Mitschler, Acta Crystallographica B 28, 2348, 1972; COD 2107409). The relaxed volume is 0.7% larger. In the measured cell, the relaxed fractional coordinates put every atom within 0.06 Å of its measured place."], "notes_on_the_results": {"notes": ["Relaxed NaBaP₃O₉: space group P2_12_12_1, 56 atoms in the primitive cell, 14.11 Å³ per atom, 3.34 g/cm³", "Neighbours: Na has 7 O (6 at 2.32 to 2.56 and 1 at 3.13 Å) [1 more O at 3.38 Å]. Ba has 8 O at 2.67 to 3.05 Å [1 more O at 3.38 Å]. P1, P2 and P3 have 4 O at 1.49 to 1.66 Å. O1, O2, O7 and O8 have 1 P at 1.49 to 1.50 Å, 1 Na at 2.32 to 2.56 Å and 1 Ba at 2.67 to 2.79 Å. O3 has 2 P at 1.62 and 1.66 Å (125° apart) and 1 Na at 3.13 Å. O4 and O5 have 2 P at 1.62 to 1.64 Å (124 to 127° apart). O6 and O9 have 1 P at 1.50 to 1.51 Å, 1 Na at 2.51 Å and 2 Ba at 2.73 to 3.05 Å. The shortest Na–P distance is 3.40 Å and Na–Ba 3.93 Å.", "Formation energy: −2.463 eV per atom, from bcc Na (space group Im-3m), bcc Ba (space group Im-3m), black P (space group Cmce; measured enthalpies usually start from red P or else from white P, which lies higher) and O₂ molecules.", "Magnetism: no moments survive from a start with parallel spins.", "Band gap (PBE+D3): 5.53 eV, direct, at Γ."]}, "run_times": {"this_calculation": ["The learned potential PET-MAD, first guess at the structure, which DFT may not use (56 atoms): 19 s on 4 vCPUs (AMD EPYC).", "PBE+D3 single point (56 atoms, 12 k-points, spin-polarised): 1.9 min on 4 vCPUs (AMD EPYC).", "PBE+D3 single point (56 atoms, 60 k-points): 37 s on 16 vCPUs (Intel Xeon).", "PBE+D3 relaxation (56 atoms, 12 k-points, 9 steps): 42 s on 16 vCPUs (AMD EPYC).", "PBE+D3 single point with band energies, 2 runs (56 atoms, 12 k-points): 26 s (bands at 21 k-points) and 44 s (bands at 50 k-points) on 16 vCPUs (AMD EPYC).", "s-dftd3, D3 dispersion energies at several volumes (56 atoms): 1 s on 4 vCPUs (AMD EPYC).", "Together these used 48 vCPU-minutes."]}}